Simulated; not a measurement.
{"formula": "SrRh2As2", "space_group": "P2_1/c", "property": "plasma frequency and Fermi velocity", "method": {"name": "r²SCAN", "program": "The DFT code and BoltzTraP2 26.3.1", "known_error": "In our tests on 28 metals, its plasma frequencies missed the measured ones by 13% in the median and were mostly too high, most of all in the magnets Fe and FeSn, at 1.7 and 2.6 times the measured."}, "notes": ["BoltzTraP2 interpolated the bands from 1160 irreducible k-points. The sums over the Fermi surface are at 300 K, without spin–orbit coupling. The plasma frequency is Drude's, unscreened. All electrons are taken to have one mean free path λ, which isn't calculated. Correlations that make electrons heavier are left out."], "structure": {"cell": {"a": 4.227, "b": 11.388, "c": 8.436, "beta": 95.54}, "sites": [["Sr", "4e", 0.244, 0.2455, 0.1355], ["Rh", "4e", 0.2215, 0.0077, 0.8813], ["Rh", "4e", 0.3136, 0.5111, 0.8518], ["As", "4e", 0.1821, 0.5888, 0.1131], ["As", "4e", 0.2794, 0.6209, 0.6094]], "relaxed_in": "r²SCAN", "starting_structure": "a calculated one from the Materials Cloud three-dimensional crystals database, as copied in the data set Massive Atomic Diversity"}, "values": {"plasma_frequency_eV": 2.46, "rms_fermi_velocity_1e5_m_per_s": 3.81, "resistivity_times_mean_free_path_1e-16_ohm_m2": 33.3, "lowest_plasma_frequency_eV": 1.71, "highest_plasma_frequency_eV": 3.5, "resistivity_times_mean_free_path_along_best_axis_1e-16_ohm_m2": 17.3, "resistivity_times_mean_free_path_along_worst_axis_1e-16_ohm_m2": 63.7}, "ground_state": {"method": "r²SCAN", "program": "dft", "energy_above_hull_meV_per_atom": 0, "magnetic_order": "none"}, "notes_on_the_results": {"notes": ["The plasma frequency is 3.50 eV at 3° from a, 1.72 along b and 1.71 at 3° from the normal to the ab plane, with a root mean square of 2.46. On their own k-mesh, these sums have 0.32 states per eV and atom at the Fermi level.", "The resistivity times λ is 17.3 × 10⁻¹⁶ Ω m² along a, 60.2 normal to the ab plane and 63.7 along b, with a harmonic mean of 33.3."]}, "run_times": {"this_property": ["r²SCAN single point with band energies, 8 runs (20 atoms, 108 k-points): from 25 s (bands at 62 k-points) to 97 s (bands at 580 k-points) on 16 vCPUs (AMD EPYC), summing to 9.2 min.", "BoltzTraP2, band interpolation and Boltzmann transport, 4 runs (20 atoms, 10 bands): from 3 s (62 irreducible k-points) to 9 s (1,160 irreducible k-points) on 4 vCPUs (AMD EPYC), summing to 19 s.", "Together these used 2.5 vCPU-hours."]}}